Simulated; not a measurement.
{"formula": "Ti2CP", "space_group": "P6_3/mmc", "property": "relaxed structure and formation energy", "method": {"name": "r²SCAN", "program": "dft", "known_error": "On compounds other than oxides and halides in our tests, it missed measured formation enthalpies by 0.06 eV per atom and volumes by 1.6% on average. Its competing phases and elements may have used any of our builds. Put on one zero, their energies agreed within 0.13 meV per atom in nine of ten, but about one magnetic run in fifty ended in another state."}, "notes": ["A learned potential took the relaxation's first steps, and DFT finished it. No distortion of lower symmetry was looked for, except any that an order of spins or orbitals brings, so the crystal may be unstable against one.", "The hull is built from a list of measured and predicted phases of these elements, in the same method. Most of those were relaxed by a learned potential and then loosely by DFT, which in a few left the potential's cell as it was.", "In our tests the cohesive energies of 22 transition metals missed by 0.4 eV per atom on average, and a compound carries its elements' errors in proportion.", "The states at the Fermi level are averaged over about 0.1 eV.", "The formation energy is relative to ω-Ti (lower in r²SCAN than its usual form), graphite and black P (measured enthalpies usually start from red P or else from white P, which lies higher).", "Our list of phases has no other structure of this formula, so none was compared."], "structure": {"cell": {"a": 3.198, "c": 11.387}, "sites": [["Ti", "4f", "1/3", "2/3", 0.6021], ["C", "2a", 0, 0, 0], ["P", "2c", "1/3", "2/3", 0.25]], "relaxed_in": "r²SCAN", "before_relaxation": {"source": "a calculated one, made by putting other elements into a structure from the Materials Project or the Crystallography Open Database and relaxing it with the learned potential PET-OMat", "space_group": "P6_3/mmc", "cell": {"a": 3.193, "c": 11.432}, "sites": [["Ti", "4f", "1/3", "2/3", 0.6013], ["C", "2a", 0, 0, 0], ["P", "2c", "1/3", "2/3", 0.25]]}}, "values": {"formation_energy_eV_per_atom": -1.128, "energy_above_hull_meV_per_atom": 20, "cohesive_energy_eV_per_atom": 6.22, "band_gap_eV": 0.0, "states_at_fermi_level_per_eV_per_atom": 0.61, "unenhanced_sommerfeld_coefficient_mJ_per_K2_per_mol_of_atoms": 1.43, "density_g_per_cm3": 4.57, "volume_Å3_per_atom": 12.61, "magnetic_order": "none", "dimensions_of_bonding": 3, "is_polar": false, "nearest_neighbours_Å": {"Ti–C": 2.18, "Ti–P": 2.5}, "neighbours": {"Ti": "3 C at 2.18 Å, 3 P at 2.50 Å and 10 Ti (3 at 2.97, 6 at 3.20 and 1 at 3.37 Å) [TiC₃P₃ octahedron, angles 80 to 94°]", "C": "6 Ti at 2.18 Å", "P": "6 Ti at 2.50 Å"}, "lowest_mixture_of_other_formulas": [{"formula": "TiC", "space_group": "Fm-3m", "share_of_atoms": 0.5, "formation_energy_eV_per_atom": -0.98, "structure_is_from": "the Materials Project"}, {"formula": "TiP", "space_group": "P6_3/mmc", "share_of_atoms": 0.5, "formation_energy_eV_per_atom": -1.314, "structure_is_from": "the Materials Project"}], "energy_above_that_mixture_meV_per_atom": 20}, "notes_on_the_results": {"notes": ["Through its 3 C and 3 P, Ti shares a face with 1 Ti, edges with 9 Ti, and corners with 9 Ti (Ti–C/P–Ti 137 to 180°).", "The relaxed crystal is itself among the listed phases, one from Alexandria.", "No lower state came from starting with parallel or opposed spins."]}, "run_times": {"relaxation_and_ground_state": ["The learned potential PET-MAD, first guess at the structure, which DFT may not use (8 atoms): 18 s on 4 vCPUs (AMD EPYC).", "r²SCAN single point, 9 runs (8 atoms): from 3 s (432 k-points, light settings) to 6 s (363 k-points, spin-polarised, light settings) on 4 vCPUs, summing to 43 s.", "r²SCAN single point, 3 runs: from 4 s (8 atoms, 1,280 k-points) to 18 s (16 atoms, 216 k-points, spin-polarised, light settings) on 16 vCPUs, summing to 29 s.", "r²SCAN relaxation (8 atoms, 576 k-points, 5 steps): 6 s on 16 vCPUs (AMD EPYC).", "r²SCAN single point with band energies (8 atoms, 576 k-points, bands at 204 k-points): 9 s on 4 vCPUs (AMD EPYC).", "Together these used 14 vCPU-minutes."]}}